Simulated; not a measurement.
{"formula": "ErPdBi", "space_group": "F-43m", "property": "relaxed structure and ground state", "method": {"name": "r²SCAN+rVV10", "program": "our DFT code", "spin_orbit_shift_from": {"band gap": "r²SCAN+SOC in VASP"}, "in_general": "The crystal is relaxed with density functional theory in our DFT code, a plane-wave PAW code, using r²SCAN+rVV10, with spin. That is r²SCAN, a meta-GGA functional, with the nonlocal rVV10 term for dispersion forces. DFT starts from a learned potential's guess (PET-MAD or PET-OMat) where that lies near the starting structure, and from the starting structure too where the guess goes far. A few collinear magnetic orders are tried wherever a moment survives, and the relaxation keeps the starting symmetry unless such an order lowers it. All this is at 0 K, for perfectly ordered crystals, without zero-point energy, spin–orbit coupling or a Hubbard U.", "caveats": ["Holding 4f in the core leaves false steps in formation energy. Beyond La's own error against measurement, our sesquioxides in plain r²SCAN are bound too weakly by 0.4 eV for each Pr, 0.25 for Nd and 0.1 for Sm, and too strongly by up to 0.1 for Tb to Er and 0.2 for Tm.", "The steps are smaller in alloys. The energy above competing phases mostly cancels these steps. A frozen 4f shell overstates the lanthanides' contraction. In our r²SCAN tests against measured cells, insulators' volumes were typically 2% too large with Pr or Nd and 1 to 2% too small with Dy to Tm, against 0.5% too large with Y, La or Lu.", "Our PAW files hold the 4f electrons of Er in the core, as those of a trivalent ion, so its 4f moments and levels are left out unless a method treats that shell by name."]}, "notes": ["Er is calculated as trivalent, with its 4f electrons held in the core, so their moment and levels are left out. Its PAW file is pslibrary's, regenerated by Quantum ESPRESSO 7.5's atomic code with an added f projector that was set by agreement with VASP.", "Holding 4f in the core leaves false steps in formation energy. Beyond La's own error against measurement, our sesquioxides in plain r²SCAN are bound too weakly by 0.4 eV for each Pr, 0.25 for Nd and 0.1 for Sm, and too strongly by up to 0.1 for Tb to Er and 0.2 for Tm. Gd's and Lu's, with 4f in the valence, are 0.15 and 0.2 too weak on that scale. The steps are smaller in alloys. The energy above competing phases mostly cancels these steps. A frozen 4f shell overstates the lanthanides' contraction. In our r²SCAN tests against measured cells, insulators' volumes were typically 2% too large with Pr or Nd and 1 to 2% too small with Dy to Tm, against 0.5% too large with Y, La or Lu."], "values": {"volume_Å3_per_atom": 23.97, "density_g_per_cm3": 11.14, "band_gap_eV": 0.0, "band_gap_with_spin_orbit_eV": 0.0, "magnetic_order_without_4f_moments": "none"}, "structure": {"cell": {"a": 6.601}, "sites": [["Er", "4a", 0, 0, 0], ["Pd", "4c", 0.25, 0.25, 0.25], ["Bi", "4b", 0.5, 0.5, 0.5]], "relaxed_in": "r²SCAN+rVV10", "starting_structure": "a calculated one from the Materials Project", "before_relaxation": {"space_group": "F-43m", "cell": {"a": 6.642}, "sites": [["Er", "4a", 0, 0, 0], ["Pd", "4c", 0.25, 0.25, 0.25], ["Bi", "4b", 0.5, 0.5, 0.5]]}}, "notes_on_the_results": {"notes": ["Relaxed ErPdBi: space group F-43m, 3 atoms in the primitive cell, 23.97 Å³ per atom, 11.14 g/cm³", "Neighbours: Er has 4 Pd at 2.86 Å and 6 Bi at 3.30 Å. Pd has 4 Bi at 2.86 Å and 4 Er at 2.86 Å. Bi has 4 Pd at 2.86 Å and 6 Er at 3.30 Å.", "Formation energy: −1.053 eV per atom, from hcp Er (space group P6_3/mmc; taken without spin, though weak 5d moments would lower it by about 20 meV per atom), fcc Pd (space group Fm-3m, ferromagnetic in r²SCAN+rVV10, unlike the real metal; the moments lower it by about 10 meV per atom) and rhombohedral Bi (space group R-3m).", "Magnetism: no moments. No lower state came from starting with parallel spins. Er's 4f moment is left out, since its 4f electrons are held in the core.", "Band gap (r²SCAN+rVV10): none, or under 0.05 eV, as the valence and conduction bands touch or nearly do. They are at most 0.01 eV apart, and the search goes no further. The density of states at the Fermi level, averaged over about 0.1 eV, is under 0.02 per eV per atom.", "Band gap in VASP's r²SCAN, with spin–orbit coupling: none, as the valence and conduction bands touch. Without it there is none, as they touch. The coupling raises the density of states at the Fermi level by 0.01 per eV per atom, which would take the value in our DFT code's r²SCAN+rVV10 to 0.02.", "In VASP's r²SCAN the coupling raises the formation energy by 0.036 eV per atom, which would take the value in our DFT code's r²SCAN+rVV10 to −1.017."]}, "run_times": {"this_calculation": ["The learned potential PET-OMat, first guess at the structure, which DFT may not use (3 atoms): 15 s on 4 vCPUs (AMD EPYC).", "Our DFT code, r²SCAN+rVV10 single point, 4 runs (3 atoms): from 5 s (432 k-points, light settings) to 7 s (432 k-points, spin-polarised, light settings) on 4 vCPUs (Intel Xeon), summing to 25 s.", "Our DFT code, r²SCAN+rVV10 relaxation, 2 runs (3 atoms): 9 s (8×8×8 k-mesh, 4 steps) and 19 s (14×14×14 k-mesh, 5 steps) on 4 vCPUs (Intel Xeon).", "Our DFT code, r²SCAN+rVV10 single point with band energies, 3 runs (3 atoms, 9×9×9 k-mesh): from 7 s (bands at 2 k-points) to 13 s (bands at 332 k-points) on 4 vCPUs (Intel Xeon), summing to 29 s."]}}